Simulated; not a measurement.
{"formula": "CuCr(PO4)2", "space_group": "P2_1/m", "property": "electronic permittivity and Born charges", "method": {"name": "HSE06 perturbation theory, with the ions held, on the structure from r²SCAN+U (U = 1 eV on Cr), in its magnetic order", "program": "dft", "known_error": "In our tests of HSE06 on 15 magnetic insulators, beside four in which it gave no value or didn't finish, the electronic permittivity was typically 6% from the measured one, and no crystal's mean error was much over 10%, except in two compounds of Eu, whose values were 20 and 51% too high."}, "notes": ["The indices and the reflectance, at normal incidence, hold well below the gap and above the vibrations, and the polarisability is by Clausius and Mossotti's relation. A single permittivity is a mean over directions, and the single index and the reflectance follow from the mean electronic permittivity. The principal indices are listed lowest first, and the birefringence is their spread.", "Tensors have x along a and y in the plane of a and b, and a Born tensor is that of the atom at its site's listed position, with a row for each direction of the field. An element's sites are numbered in the structure's order.", "The structure's stability wasn't tested in HSE06.", "The remaining notes are on the crystal's structure and ground state.", "r²SCAN binds monovalent Cu in oxides too weakly against divalent Cu and the metal, by about 0.1 eV for each Cu atom in our test against measurement. So it makes Cu₂O unstable against CuO and Cu, though the real one is stable.", "r²SCAN+U can choose the wrong magnetic order, or give one to a crystal that really has none."], "caution": "Some of these results are doubtful; see the notes after them.", "values": {"electronic_permittivity": 9.26, "refractive_index": 3.04, "principal_refractive_indices": [2.325, 3.337, 3.351], "birefringence": 1.026, "reflectance_below_the_gap": 0.255, "electronic_polarisability_Å3_per_formula_unit": 22.3, "electronic_permittivity_tensor": [[10.7, 0, -1.47], [0, 11.2, 0], [-1.47, 0, 5.81]], "born_charges_e": [{"site": "Cu", "mean": 3.08, "tensor": [[3.03, 0, 0.02], [0, 3.91, 0], [0.58, 0, 2.3]]}, {"site": "Cr", "mean": 3.3, "tensor": [[3.53, 0, 2.68], [0, 3.5, 0], [-0.69, 0, 2.86]]}, {"site": "P1", "mean": 2.94, "tensor": [[5.83, 0, -0.38], [0, -0.08, 0], [-0.32, 0, 3.07]]}, {"site": "P2", "mean": 4.59, "tensor": [[1.3, 0, -1.97], [0, 5.78, 0], [0.19, 0, 6.69]]}, {"site": "O1", "mean": -1.85, "tensor": [[-1.74, 0, 0.76], [0, -1.6, 0], [1.21, 0, -2.2]]}, {"site": "O2", "mean": -1.69, "tensor": [[-3.6, 0, -0.43], [0, -0.25, 0], [-0.59, 0, -1.22]]}, {"site": "O3", "mean": -1.74, "tensor": [[-1.67, 0, 0.28], [0, -0.68, 0], [0.37, 0, -2.86]]}, {"site": "O4", "mean": -2.17, "tensor": [[-0.95, 0, 0.68], [0, -1.1, 0], [-0.04, 0, -4.46]]}, {"site": "O5", "mean": -2.03, "tensor": [[-1.16, -1.56, 0], [0.29, -3.31, 0.09], [-0.57, 0.86, -1.63]]}, {"site": "O6", "mean": -1.2, "tensor": [[-1.7, 0.37, -0.82], [0.75, -1.43, 0.14], [0.21, 0.38, -0.46]]}]}, "structure": {"cell": {"a": 4.685, "b": 5.635, "c": 9.642, "beta": 90.91}, "sites": [["Cu", "2e", 0.0656, 0.25, 0.2275], ["Cr", "2e", 0.4437, 0.25, 0.7292], ["P", "2e", 0.6113, 0.25, 0.4119], ["P", "2e", 0.881, 0.25, 0.9124], ["O", "2e", 0.197, 0.25, 0.8846], ["O", "2e", 0.2903, 0.25, 0.3916], ["O", "2e", 0.68, 0.25, 0.5664], ["O", "2e", 0.8244, 0.25, 0.0656], ["O", "4f", 0.2815, 0.5409, 0.1641], ["O", "4f", 0.2413, 0.5353, 0.6618]], "relaxed_in": "r²SCAN+U (U = 1 eV on Cr)", "starting_structure": "a calculated one from the Alexandria database"}, "ground_state": {"method": "r²SCAN+U", "program": "dft", "energy_above_hull_meV_per_atom": 53, "magnetic_order": "antiferromagnetic"}, "notes_on_the_results": {"notes": ["Where the gap without exact exchange is narrow or closed, as it is here, HSE06's electronic permittivity can be far off.", "The remaining notes are on the crystal's structure and ground state.", "The crystal's relaxation moved far from the starting structure.", "The crystal has moments on Cu, which has no U, and in our tests on such compounds so narrow a gap in r²SCAN+U was typically a seventh of HSE06's."]}, "run_times": {"this_property": ["HSE06 single point (48 atoms, 16 k-points, spin-polarised): 13 min on 16 vCPUs (AMD EPYC).", "HSE06 DFPT permittivity and Born charges with their ground state (48 atoms, 16 k-points, further k-points of its own for the field's response, spin-polarised): 44 min on 32 vCPUs (Intel Xeon).", "Together these used 27 vCPU-hours."]}}